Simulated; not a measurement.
{"formula": "CaPd3B", "space_group": "P2_1/m", "property": "plasma frequency and Fermi velocity", "method": {"name": "r²SCAN", "program": "The DFT code and BoltzTraP2 26.3.1", "known_error": "In our tests on 28 metals, its plasma frequencies missed the measured ones by 13% in the median and were mostly too high, most of all in the magnets Fe and FeSn, at 1.7 and 2.6 times the measured."}, "notes": ["BoltzTraP2 interpolated the bands from 391 irreducible k-points. The sums over the Fermi surface are at 300 K, without spin–orbit coupling. The plasma frequency is Drude's, unscreened. All electrons are taken to have one mean free path λ, which isn't calculated. Correlations that make electrons heavier are left out."], "values": {"plasma_frequency_eV": 3.74, "rms_fermi_velocity_1e5_m_per_s": 6.02, "resistivity_times_mean_free_path_1e-16_ohm_m2": 22.7, "lowest_plasma_frequency_eV": 2.93, "highest_plasma_frequency_eV": 4.18, "resistivity_times_mean_free_path_along_best_axis_1e-16_ohm_m2": 19.1, "resistivity_times_mean_free_path_along_worst_axis_1e-16_ohm_m2": 36.2}, "structure": {"cell": {"a": 5.286, "b": 5.981, "c": 5.521, "beta": 116.77}, "sites": [["Ca", "2e", 0.2288, 0.25, 0.2361], ["Pd", "2e", 0.7644, 0.25, 0.7025], ["Pd", "4f", 0.2596, 0.0049, 0.7475], ["B", "2e", 0.5748, 0.25, 0.9566]], "relaxed_in": "r²SCAN", "starting_structure": "a calculated one from the Open Quantum Materials Database"}, "ground_state": {"method": "r²SCAN", "program": "dft", "energy_above_hull_meV_per_atom": 70, "magnetic_order": "none"}, "notes_on_the_results": {"notes": ["The plasma frequency is 4.18 eV at 3° from [10−1], 3.98 along b and 2.93 along [101], with a root mean square of 3.74. On their own k-mesh, these sums have 0.23 states per eV and atom at the Fermi level.", "The resistivity times λ is 19.1 × 10⁻¹⁶ Ω m² along b, 19.2 at 3° from [10−1] and 36.2 along [101], with a harmonic mean of 22.7."]}, "run_times": {"this_property": ["r²SCAN single point with band energies, 3 runs (10 atoms, 300 k-points): from 11 s (bands at 145 k-points) to 19 s (bands at 320 k-points) on 16 vCPUs (AMD EPYC), summing to 45 s.", "BoltzTraP2, band interpolation and Boltzmann transport, 2 runs (10 atoms, 5 bands): 5 s (145 irreducible k-points) and 6 s (391 irreducible k-points) on 4 vCPUs (AMD EPYC).", "Together these used 13 vCPU-minutes."]}}